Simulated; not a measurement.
{"series": "AlH2(iPr-amd)* (iPr-amd is N,N'-diisopropylacetamidinate, C8H17N2), on the clean faces of conductors", "what_changes": "the face", "about": "These values are gathered from the members' own records, and the series may have further members that aren't given here. A pair of members is compared in the methods that have both. The methods disagree on it if two put it in opposite orders, each by more than any stated margin, and it's otherwise too close to tell if one is within that margin. Signs are counted likewise. A percentage is null where the mean size is within the margin. Agreement between methods doesn't show that they're right.", "quantities": [{"quantity": "the energy of AlH2(iPr-amd)(g) → AlH2(iPr-amd)*, in eV", "methods_and_checks": ["Plane-wave PAW DFT. rev-vdW-DF2 made the structures and vibrations, from starts that learned potentials proposed, and r²SCAN+rVV10, optB88-vdW and RPBE are single points on those structures. optB88-vdW is close kin to rev-vdW-DF2, so their agreement shows little, and RPBE has no dispersion, so it binds large fragments too weakly. A star marks what is adsorbed. Each fragment is alone in its cell on a clean face, where a film that grows is crowded and rough. Energies are electronic, with no zero-point energy unless they say so. Against 9 binding energies of H, O and small molecules on Ru, Rh and Ir, derived from measurements, the mean absolute error was 0.33 eV (29% of the mean size) in rev-vdW-DF2, 0.49 (43%) in r²SCAN+rVV10, 0.33 (29%) in optB88-vdW and 0.29 (25%) in RPBE. In rev-vdW-DF2, all of them were too strong. RPBE's error is mostly that of NH₃ and two alkanes, which it binds too weakly or not at all. In rev-vdW-DF2, 7 differences between them of over 0.2 eV (0.61 on average) were 25% off, and 100% had the right sign. So rev-vdW-DF2 missed our pass mark (0.2 eV and 25%, with differences under 50% off and 85% right in sign). Trends between faces are barely tested. No measured case had a halogen, a precursor or a large ligand, or was on Mo or a compound. In all 26 whole reactions that were checked against tabulated enthalpies (of metal halides, carbonyls and RuO₄), all four methods put the way from the gaseous precursor to the film too far uphill, by a mean 1.6 to 1.9 eV a molecule (47% to 57% of the mean size). Their spread doesn't show this error, and how it's shared among the steps is unknown."], "members": [{"member": "Co(0001)", "rev-vdW-DF2": -2.14, "r²SCAN+rVV10": -2.37, "optB88-vdW": -2.15, "RPBE": -0.09}, {"member": "CoAl(110)", "rev-vdW-DF2": -3.93, "r²SCAN+rVV10": -4.45, "optB88-vdW": -3.86, "RPBE": -2.53}, {"member": "Cu(111)", "note": "In DFT 3 of its 4 starts didn't stay whole, and the lowest of those became AlH(iPr-amd)* + H*, so this minimum may be a high and short-lived one, whose energy is no guide to how strongly the face binds it.", "rev-vdW-DF2": -1.77, "r²SCAN+rVV10": -2.28, "optB88-vdW": -1.8, "RPBE": -0.49}, {"member": "NiAl(100)", "note": "In DFT 1 of its 5 starts didn't stay whole, and the lowest of those became AlH2* + iPr-amd*, so this minimum may be a high and short-lived one, whose energy is no guide to how strongly the face binds it.", "rev-vdW-DF2": -3.05, "r²SCAN+rVV10": -3.36, "optB88-vdW": -3.15, "RPBE": -0.83}, {"member": "NiAl(110)", "rev-vdW-DF2": -2.29, "r²SCAN+rVV10": -2.74, "optB88-vdW": -2.25, "RPBE": -1.11}, {"member": "Ni₂Al₃(10-11)", "rev-vdW-DF2": -2.14, "r²SCAN+rVV10": -2.31, "optB88-vdW": -2.27, "RPBE": -0.2}, {"member": "η₂-CuAl(001)", "rev-vdW-DF2": -2.16, "r²SCAN+rVV10": -2.5, "optB88-vdW": -2.23, "RPBE": -0.49}, {"member": "θ-CuAl₂(001)", "rev-vdW-DF2": -1.86, "r²SCAN+rVV10": -2.21, "optB88-vdW": -1.9, "RPBE": 0.1}, {"member": "θ-CuAl₂(101)", "rev-vdW-DF2": -1.36, "r²SCAN+rVV10": -1.8, "optB88-vdW": -1.39, "RPBE": 0.25}], "agreement": {"margin": 0.05, "all methods but RPBE": {"on_each_member's_sign": {"agree": 9, "disagree": 0}, "on_each_pair's_order": {"agree": 29, "disagree": 2, "too_close_to_tell": 5}}, "all methods": {"on_each_member's_sign": {"agree": 7, "disagree": 2}, "on_each_pair's_order": {"agree": 26, "disagree": 5, "too_close_to_tell": 5}}, "r²SCAN+rVV10 against rev-vdW-DF2": {"on_each_member's_sign": {"agree": 9, "disagree": 0}, "on_each_pair's_order": {"agree": 31, "disagree": 1, "too_close_to_tell": 4}, "mean_difference": -0.369, "mean_absolute_difference_as_percent_of_the_mean_size": 16.0, "mean_absolute_difference_in_changes_between_members_as_percent_of_their_mean_size": 17.5}, "optB88-vdW against rev-vdW-DF2": {"on_each_member's_sign": {"agree": 9, "disagree": 0}, "on_each_pair's_order": {"agree": 31, "disagree": 0, "too_close_to_tell": 5}, "mean_difference": -0.0333, "mean_absolute_difference_as_percent_of_the_mean_size": 2.5, "mean_absolute_difference_in_changes_between_members_as_percent_of_their_mean_size": 9.0}, "RPBE against rev-vdW-DF2": {"on_each_member's_sign": {"agree": 7, "disagree": 2}, "on_each_pair's_order": {"agree": 28, "disagree": 4, "too_close_to_tell": 4}, "mean_difference": 1.7, "mean_absolute_difference_as_percent_of_the_mean_size": 74.0, "mean_absolute_difference_in_changes_between_members_as_percent_of_their_mean_size": 52.8}}}]}